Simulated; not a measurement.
{"formula": "Sr3La2N4", "space_group": "C2/m", "property": "relaxed structure and formation energy", "method": {"name": "r²SCAN", "program": "dft", "known_error": "On compounds other than oxides and halides in our tests, it missed measured formation enthalpies by 0.06 eV per atom and volumes by 1.6% on average. Its competing phases and elements may have used any of our builds. Put on one zero, their energies agreed within 0.13 meV per atom in nine of ten, but about one magnetic run in fifty ended in another state."}, "notes": ["A learned potential took the relaxation's first steps, and DFT finished it. No distortion of lower symmetry was looked for, except any that an order of spins or orbitals brings, so the crystal may be unstable against one.", "The hull is built from a list of measured and predicted phases of these elements, in the same method. Most of those were relaxed by a learned potential and then loosely by DFT, which in a few left the potential's cell as it was.", "A label such as Sr1 counts that element's sites, in the structure's order.", "The formation energy is relative to fcc Sr (ferromagnetic in r²SCAN, unlike the real metal; the moments lower that metal by about 8 meV per Sr atom), double hcp La and N₂ molecules.", "Our list of phases has no other structure of this formula, so none was compared."], "caution": "Some of these results are doubtful; see the notes after them.", "values": {"formation_energy_eV_per_atom": -0.999, "energy_above_hull_meV_per_atom": 60, "cohesive_energy_eV_per_atom": 4.6, "band_gap_eV": 0.0, "states_at_fermi_level_per_eV_per_atom": 0.09, "unenhanced_sommerfeld_coefficient_mJ_per_K2_per_mol_of_atoms": 0.22, "density_g_per_cm3": 5.09, "volume_Å3_per_atom": 21.63, "magnetic_order": "none", "dimensions_of_bonding": 3, "is_polar": false, "nearest_neighbours_Å": {"La–N": 2.38, "Sr–N": 2.61}, "neighbours": {"Sr1": "6 N (4 at 2.75 and 2 at 2.79 Å) [SrN₆ octahedron, angles 83 to 97°]", "Sr2": "5 N (2 at 2.61, 1 at 2.68 and 2 at 2.90 Å) [SrN₅ square pyramid]", "La": "4 N (2 at 2.38, 1 at 2.40 and 1 at 2.70 Å), 3 Sr (2 at 3.59 and 1 at 3.62 Å) and 4 La (2 at 3.66 and 2 at 3.77 Å)", "N1": "3 La (2 at 2.38 and 1 at 2.70 Å, the nearest two 105° apart) and 3 Sr (1 at 2.79 and 2 at 2.90 Å)", "N2": "1 La at 2.40 Å and 5 Sr (2 at 2.61, 1 at 2.68 and 2 at 2.75 Å)"}, "shortest_distances_of_other_pairs_Å": {"Sr–Sr": 3.48}, "lowest_mixture_of_other_formulas": [{"formula": "LaN", "space_group": "I4mm", "share_of_atoms": 0.444, "formation_energy_eV_per_atom": -1.531, "structure_is_from": "our own calculations"}, {"formula": "Sr2N", "space_group": "R-3m", "share_of_atoms": 0.333, "formation_energy_eV_per_atom": -0.683, "structure_is_from": "the Materials Project"}, {"formula": "SrN", "space_group": "C2/m", "share_of_atoms": 0.222, "formation_energy_eV_per_atom": -0.679, "structure_is_from": "the Materials Project"}], "energy_above_that_mixture_meV_per_atom": 60}, "structure": {"cell": {"a": 12.61, "b": 3.774, "c": 9.511, "beta": 120.64}, "sites": [["Sr", "2a", 0, 0, 0], ["Sr", "4i", 0.2085, 0, 0.8254], ["La", "4i", 0.3915, 0, 0.6307], ["N", "4i", 0.2004, 0, 0.3199], ["N", "4i", 0.4104, 0, 0.1236]], "relaxed_in": "r²SCAN", "before_relaxation": {"source": "a calculated one from the Alexandria database", "space_group": "C2/m", "cell": {"a": 12.697, "b": 3.792, "c": 9.523, "beta": 120.78}, "sites": [["Sr", "2a", 0, 0, 0], ["Sr", "4i", 0.2074, 0, 0.8234], ["La", "4i", 0.3915, 0, 0.6283], ["N", "4i", 0.1993, 0, 0.323], ["N", "4i", 0.4098, 0, 0.1229]]}}, "notes_on_the_results": {"notes": ["The states at the Fermi level are averaged over about 0.1 eV. Its bands overlap so little that this average may be what gives it most of them, so they and the Sommerfeld coefficient are only rough.", "Through its 6 N, Sr1 shares edges with 8 Sr and 4 La, and corners with 4 Sr (Sr–N–Sr 168°) and 2 La. Through its 5 N, Sr2 shares edges with 7 Sr and 1 La, and corners with 2 Sr (Sr–N–Sr 168°) and 7 La. Through its 4 N, La shares edges with 3 Sr and 2 La, and corners with 8 Sr and 2 La (La–N–La 105°).", "The LaN in the mixture lies 12 meV per atom below a measured form, which is in space group Fm-3m (COD 1537959).", "No lower state came from starting with parallel spins.", "It has no gap, as the valence and conduction bands overlap, by at least 0.04 eV.", "Its bands, in r²SCAN, touch or overlap only slightly, and that functional can close a real gap."]}, "run_times": {"relaxation_and_ground_state": ["The learned potential PET-MAD, first guess at the structure, which DFT may not use (9 atoms): 19 s on 4 vCPUs (AMD EPYC).", "r²SCAN single point, 2 runs (9 atoms): 10 s (48 k-points, spin-polarised) and 13 s (180 k-points, light settings) on 4 vCPUs (AMD EPYC).", "r²SCAN single point, 3 runs (9 atoms): from 8 s (180 k-points, spin-polarised, light settings) to 13 s (480 k-points) on 16 vCPUs (AMD EPYC), summing to 30 s.", "r²SCAN relaxation (9 atoms, 200 k-points, 7 steps): 12 s on 16 vCPUs (AMD EPYC).", "r²SCAN single point with band energies, 2 runs (9 atoms, 240 k-points): 16 s (bands at 315 k-points) and 27 s (bands at 1,029 k-points) on 16 vCPUs (AMD EPYC).", "r²SCAN single point with band energies (9 atoms, 240 k-points, bands at 10 k-points): 19 s on 4 vCPUs (AMD EPYC).", "Together these used 27 vCPU-minutes."]}}